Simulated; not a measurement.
{"series": "Pd adatoms on Ru(0001), with a pseudomorphic cap beneath them", "what_changes": "the cap", "about": "These values are gathered from the members' own records, and the series may have further members that aren't given here. A pair of members is compared in the methods that have both. The methods disagree on it if two put it in opposite orders, each by more than any stated margin, and it's otherwise too close to tell if one is within that margin. Signs are counted likewise. A percentage is null where the mean size is within the margin. Agreement between methods doesn't show that they're right.", "quantities": [{"quantity": "barrier for hopping, in the easiest direction, in eV", "methods_and_checks": [{"for": ["none"], "about": "Plane-wave PAW in the DFT code. Sites and paths were searched on a learned potential that was corrected to each member's first method, and were converged in every semilocal one, while any hybrid's values are single points. A barrier for hopping is the highest saddle on the lowest route that was found from the adatom's lowest site to a copy of it, less that site's energy. On flat faces, mostly of metals, r²SCAN+rVV10's barriers have a median error of 26% against 87 measurements, which misses our mark of 20%."}, {"for": ["1 Pd layer", "2 Pd layers"], "about": "Plane-wave PAW in the DFT code. Sites and paths were searched on a learned potential that was corrected to each member's first method, and were converged in every semilocal one, while any hybrid's values are single points. A barrier for hopping is the highest saddle on the lowest route that was found from the adatom's lowest site to a copy of it, less that site's energy. On flat faces, mostly of metals, r²SCAN+rVV10's barriers have a median error of 26% against 87 measurements, which misses our mark of 20%. No strained, capped, alloyed or partly covered metal was among them."}], "members": [{"member": "none", "note": "Its own record lists a doubt.", "r²SCAN+rVV10": 0.164, "PBEsol": 0.163, "RPBE": 0.131}, {"member": "1 Pd layer", "r²SCAN+rVV10": 0.088, "PBEsol": 0.092, "RPBE": 0.074}, {"member": "2 Pd layers", "r²SCAN+rVV10": 0.111, "PBEsol": 0.114, "RPBE": 0.091}], "agreement": {"margin": 0.02, "all methods": {"on_each_member's_sign": {"agree": 3, "disagree": 0}, "on_each_pair's_order": {"agree": 2, "disagree": 0, "too_close_to_tell": 1}}, "PBEsol against r²SCAN+rVV10": {"on_each_member's_sign": {"agree": 3, "disagree": 0}, "on_each_pair's_order": {"agree": 3, "disagree": 0}, "mean_difference": 0.002, "mean_absolute_difference_as_percent_of_the_mean_size": 2.2, "mean_absolute_difference_in_changes_between_members_as_percent_of_their_mean_size": 6.6}, "RPBE against r²SCAN+rVV10": {"on_each_member's_sign": {"agree": 3, "disagree": 0}, "on_each_pair's_order": {"agree": 2, "disagree": 0, "too_close_to_tell": 1}, "mean_difference": -0.0223, "mean_absolute_difference_as_percent_of_the_mean_size": 18.5, "mean_absolute_difference_in_changes_between_members_as_percent_of_their_mean_size": 25.0}}}, {"quantity": "adsorption energy, in eV", "methods_and_checks": ["Plane-wave PAW in the DFT code. Sites and paths were searched on a learned potential that was corrected to each member's first method, and were converged in every semilocal one, while any hybrid's values are single points. An adsorption energy is from the clean slab and the free atom, and is negative where the atom binds. Against 26 measured adsorption energies of metal atoms, nearly all on metals, r²SCAN+rVV10's median error is 26% (0.53 eV; always guessing the measured median gives 15%), and it binds too strongly in 21. That misses our mark of 10%."], "members": [{"member": "none", "note": "Its own record lists a doubt.", "r²SCAN+rVV10": -4.112, "PBEsol": -4.113, "RPBE": -3.072}, {"member": "1 Pd layer", "r²SCAN+rVV10": -3.124, "PBEsol": -3.082, "RPBE": -2.085}, {"member": "2 Pd layers", "r²SCAN+rVV10": -3.205, "PBEsol": -3.152, "RPBE": -2.158}], "agreement": {"margin": 0.02, "all methods": {"on_each_member's_sign": {"agree": 3, "disagree": 0}, "on_each_pair's_order": {"agree": 3, "disagree": 0}}, "PBEsol against r²SCAN+rVV10": {"on_each_member's_sign": {"agree": 3, "disagree": 0}, "on_each_pair's_order": {"agree": 3, "disagree": 0}, "mean_difference": 0.0313, "mean_absolute_difference_as_percent_of_the_mean_size": 0.9, "mean_absolute_difference_in_changes_between_members_as_percent_of_their_mean_size": 5.5}, "RPBE against r²SCAN+rVV10": {"on_each_member's_sign": {"agree": 3, "disagree": 0}, "on_each_pair's_order": {"agree": 3, "disagree": 0}, "mean_difference": 1.04, "mean_absolute_difference_as_percent_of_the_mean_size": 29.9, "mean_absolute_difference_in_changes_between_members_as_percent_of_their_mean_size": 0.8}}}]}